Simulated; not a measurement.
{"formula": "K2NaMnBr5", "space_group": "Cmc2_1", "property": "effective masses", "method": {"name": "r²SCAN+U+rVV10 without spin–orbit coupling or phonons, as the bare bands' conductivity masses, averaged over each edge's carriers at 300 K", "program": "The DFT code and BoltzTraP2 26.3.1"}, "notes": ["A carrier's mass is the harmonic mean over directions.", "The distance to the next band is the least at one k-point, among the states within 0.1 eV of the edge.", "The masses are averaged over magnetic domains.", "The moments are held in their order, which a real crystal may have lost at 300 K. Another order, even of nearly the same energy, can halve or double a heavy mass.", "These masses can depend strongly on the U, and with the same U two codes differed by a quarter in one of our tests. Real carriers in such a crystal may hop as small polarons, which are left out.", "The remaining notes are on the crystal's structure and ground state.", "In our tests on five chlorides and bromides, the gap in r²SCAN with a U was up to 1.5 eV too narrow.", "r²SCAN+U+rVV10 can choose the wrong magnetic order, or give one to a crystal that really has none."], "caution": "Some of these results are doubtful; see the notes after them.", "values": {"electron_mass_mₑ": 2.3, "electron_masses_by_direction_mₑ": {"along a": 1.8, "along c": 1.9, "along b": 5.3}, "electron_density_of_states_mass_mₑ": 1.5, "effective_density_of_conduction_states_at_300_K_per_cm3": 4.8e+19, "distance_to_the_next_conduction_band_of_its_spin_eV": 0.07, "hole_mass_mₑ": 14, "hole_masses_by_direction_mₑ": {"along b": 11, "along c": 14, "along a": 21}, "hole_density_of_states_mass_mₑ": 11, "effective_density_of_valence_states_at_300_K_per_cm3": 9.2e+20, "distance_to_the_next_valence_band_of_its_spin_eV": 0.0}, "structure": {"cell": {"a": 4.324, "b": 18.082, "c": 13.677}, "sites": [["K", "4a", 0, 0.1103, 0], ["K", "4a", 0, 0.151, 0.3781], ["Na", "4a", 0, 0.2127, 0.6686], ["Mn", "4a", 0, 0.4734, 0.2458], ["Br", "4a", 0, 0.0474, 0.6454], ["Br", "4a", 0, 0.2828, 0.0295], ["Br", "4a", 0, 0.3306, 0.3109], ["Br", "4a", 0, 0.3785, 0.6906], ["Br", "4a", 0, 0.5147, 0.4217]], "relaxed_in": "r²SCAN+U+rVV10 (U = 1.7 eV on Mn)", "starting_structure": "a calculated one from the Alexandria database"}, "ground_state": {"method": "r²SCAN+U+rVV10", "program": "dft", "energy_above_hull_meV_per_atom": 29, "magnetic_order": "antiferromagnetic"}, "notes_on_the_results": {"notes": ["The magnetic cell is twice as large as the crystal's primitive cell. That folds the bands, so the next band can be the same one, brought from another wavevector.", "The remaining notes are on the crystal's structure and ground state.", "The crystal's relaxation moved far from the starting structure."], "on_the_method": {"known_error": "We have no test on magnets or on bands as narrow as its holes', whose masses depend strongly on the functional and the U, and whose real carriers often hop as small polarons."}}, "run_times": {"this_property": ["r²SCAN+U+rVV10 single point with band energies, 8 runs (36 atoms, 40 k-points, spin-polarised): from 65 s (bands at 1 k-point) to 15 min (bands at 160 k-points) on 16 vCPUs (Intel Xeon), summing to 68 min.", "BoltzTraP2, band interpolation and Boltzmann transport (36 atoms, 38 bands, 310 irreducible k-points): 5 s on 4 vCPUs (Intel Xeon).", "Together these used 18 vCPU-hours."]}}